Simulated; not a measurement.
{"formula": "SrHgNpBr6", "space_group": "P312", "property": "refractive index and optical absorption", "method": {"name": "r²SCAN+rVV10 by independent particles, moved to HSE06's gap, without excitons, local fields, phonons or spin–orbit coupling", "program": "dft", "known_error": "We have no test on magnets, and in our tests on 54 other crystals with direct gaps over 1.2 eV, it missed the refractive index measured below the gap by 3% on average."}, "notes": ["In a magnet one shift for all transitions is crude, and those within an ion's own shell, which colour many such crystals, are missing. With Np, spin–orbit coupling could lower the edge by anything from almost nothing to about 1.2 eV, and no value from this spectrum is corrected for that. If p, d or f levels of Hg and Np form a band edge, spin–orbit coupling mixes them, which can brighten a weak or forbidden transition, though not one that parity forbids. r²SCAN+rVV10 misplaces the f levels of Np, so the transitions from or to them are unreliable.", "Spin–orbit coupling, which is left out, splits a partly filled f shell, and may change the gap and this spectrum markedly.", "The onsets share the error of HSE06's gap. We have no test on such magnets, and in our tests on four magnetic dioxides of actinides HSE06 missed the measured gap by 0.3 eV on average.", "Coordinates of k are in the reciprocal axes of the conventional cell.", "The remaining notes are on the crystal's structure and ground state.", "A partly filled 5f shell has several states in r²SCAN, and a calculation can end in one that is up to 0.1 eV per atom above the lowest, with another gap and another ranking of the magnetic orders.", "The ground state's moments on neptunium are the spins alone, without the orbital moments that spin–orbit coupling brings. The real moments on neptunium, and their order, may be quite different, or they may vanish.", "r²SCAN puts the filled 5f levels of neptunium too high and the empty ones too low, so the real gap may be much wider than r²SCAN's, as it was by 1.5 to 2 eV in our tests of three dioxides.", "r²SCAN+rVV10 can choose the wrong magnetic order, or give one to a crystal that really has none."], "caution": "The crystal's structure or ground state is in some doubt; see the notes after the results.", "structure": {"cell": {"a": 7.676, "c": 6.952}, "sites": [["Sr", "1a", 0, 0, 0], ["Hg", "1d", "1/3", "2/3", 0.5], ["Np", "1e", "2/3", "1/3", 0], ["Br", "6l", 0.3597, 0.055, 0.7658]], "relaxed_in": "r²SCAN+rVV10", "starting_structure": "a calculated one from the Alexandria database"}, "values": {"refractive_index_at_long_wavelengths": 2.12, "electronic_permittivity": 4.5, "refractive_index_at_589_nm": 1.92, "refractive_index_at_589_nm_by_polarisation": {"across c": 1.94, "along c": 1.89}, "birefringence_at_long_wavelengths": 0.02, "birefringence_at_589_nm": 0.053, "abbe_number": null, "onset_of_direct_absorption_at_1_per_μm_eV": 1.16, "onset_above_band_gap_eV": 0.19, "onset_of_direct_absorption_at_10_per_μm_eV": 1.19, "direct_absorption_at_589_nm_per_μm": 0.047, "efficiency_of_an_ideal_solar_cell_0.5_μm_thick_by_direct_absorption_percent": 15.7}, "ground_state": {"method": "r²SCAN+rVV10", "program": "dft", "energy_above_hull_meV_per_atom": 167, "magnetic_order": "ferromagnetic", "kind_of_order_is_decided_in_this_method": false}, "notes_on_the_results": {"notes": ["Every transition is moved up by 0.51 eV, which makes the least direct gap 1.16 eV, as in HSE06. The band gap in HSE06 is 0.97 eV, and without a phonon or the flip of a spin nothing is absorbed between the two.", "The transition across r²SCAN+rVV10's least direct gap, at a point near k = (0.1, 0.05, 0.46), is weak: its Kane energy 2|p|²/m is 0.07 eV, as a mean over polarisations (0.08 across c and 0.06 along c). That is summed over the 2 transitions within about 0.03 eV of the lowest. No transition at that point up to 3.0 eV higher has a mean Kane energy of 1 eV. But absorption is strong just above that gap, so the transition across the least direct gap doesn't describe the edge.", "Up to 8 eV, the mean ε₂, smoothed by 0.1 eV, has 5 peaks, of which the lowest in energy and the most prominent are 6.0 at 1.3 eV, 0.91 at 2.4 eV, 3.5 at 5.1 eV and 3.2 at 6.5 eV.", "Light of 589 nm lies above the direct gap, so the index there is the real part of a complex one, which we haven't tested and which can change fast with the wavelength. The mean index doesn't rise from 656 nm to 486, where it is 1.81 and 1.78, so it has no Abbe number.", "Sunlight (AM1.5G) offers 49.8 mA/cm² above the band gap of 0.97 eV, of which a film 500 nm thick on a mirror, with no reflection at its front, absorbs 25.6 by direct transitions. With only the radiative loss of a perfect absorber with that gap, a film's efficiency would be 15.7%.", "The remaining notes are on the crystal's structure and ground state.", "The crystal's relaxation moved far from the starting structure.", "The crystal's strongest bonds, judged by their lengths, formed layers before its relaxation, and now form a three-dimensional network.", "The magnetic order is undecided, since the lowest states are too close to rank with confidence.", "The gap depends on the order: in r²SCAN+rVV10 and on the same k-points, another state, with opposed spins and no net moment, has a gap that is 0.07 eV wider."]}, "run_times": {"this_property": ["HSE06 single point with band energies, 2 runs (9 atoms, 3×3×3 k-mesh, bands at 5 k-points, spin-polarised): 2.6 to 6.6 min each on 16 vCPUs (Intel Xeon).", "PBEsol+U single point, 2 runs (9 atoms, 12 k-points, spin-polarised): 11 to 33 s each on 4 vCPUs (Intel Xeon).", "PBEsol+U search for the lowest filling of the orbitals (9 atoms, 12 k-points, spin-polarised, light settings): 29 s on 4 vCPUs (Intel Xeon).", "r²SCAN+rVV10 single point with independent-particle optics, 2 runs (9 atoms, 150 k-points, spin-polarised): 70 s (1 k-point for the optics, 34 empty bands) and 6.3 min (77 empty bands, k·p interpolation between the k-points) on 16 vCPUs (Intel Xeon).", "Together these used 4.5 vCPU-hours."]}}